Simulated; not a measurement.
{"series": "Scattering at the faces of Ru (hcp), with about one further layer's atoms, heaped two layers high about one point", "what_changes": "the face", "about": "These values are gathered from the members' own records, and the series may have further members that aren't given here. A pair of members is compared in the methods that have both. The methods disagree on it if two put it in opposite orders, each by more than any stated margin, and it's otherwise too close to tell if one is within that margin. Signs are counted likewise. A percentage is null where the mean size is within the margin. Agreement between methods doesn't show that they're right.", "quantities": [{"quantity": "drift_lost", "methods_and_checks": ["Plane-wave PAW DFT in the DFT code gave the probabilities with which the face reflects each Bloch state at the Fermi level of a half-infinite crystal into each other one. Boltzmann's equation then gave what that costs a current along the face, with the crystal's own band velocities and one mean free path for all states. Nothing is fitted. Structures were relaxed in r²SCAN (with rVV10 under a sheet), in cells about 1 nm wide, but for steps and ordered layers. A learned potential first relaxed any defects and roughness, and annealed or melted any cover that was laid at random, which may have ordered. All methods share those structures. Faces and their endings were chosen by their geometry, and not by their energies. drift_lost is 0 for a face that keeps every electron's velocity along it, and 1 for a diffuse one, and it passes 1 where electrons are turned back. One minus it is the specularity that gives a thick film the same resistivity under Fuchs' boundary condition on this crystal's own Fermi surface. That isn't the one that the free-electron formula would fit, nor the share that keeps its wavevector. The added resistivity times the thickness is for one such face on a film that is much thicker than the mean free path, and doesn't depend on that path. Both are means over the current's directions in the face, unless one is named. A point defect's cross-section is the rise in drift_lost over the flat bare face's, times the area for each defect. The atoms are frozen. Left out are roughness on scales beyond the cell, any conduction by surface states or by a covering layer itself, collisions while an electron lingers at the face, and a thin film's own quantised bands. This method missed its lab check. The main method differed from 14 measured rises in resistivity of thin single-crystal films, of 6 elemental metals, by a factor of 1.8 on average (all too low), with a guessed roughness or cover and the other face diffuse. In the one magnet it was over fourfold too low. It differed from 12 measured effects of covering or roughening a face by a factor of 2.0 on average, and on differences between one metal's covers did hardly better than predicting none. Nearly all of those measurements are from one laboratory. No compound has a firm check. Earlier calculations of scattering at faces missed too. For adsorbates in eight small cells, a cutoff of 570 eV, a thicker slab and a denser self-consistent mesh each moved drift_lost by at most 1.5%, four times the summed k-points by at most 3% (but one bare face's by 7%), and a deeper and finer relaxation by at most 6%. Cells 1.5 times as wide moved it by at most 3% for four rough faces and by +13% for an oxidised one, and raised four lone adsorbates' cross-sections by 0 to 23%. A smearing of 0.2 eV can itself change a face's reflections. Quantum wave packets, in tight-binding models fitted to DFT, were run on wide unrelaxed films 4 to 10 nm thick, with a lifetime of 15 fs. Their rise over the bulk's resistivity was the following multiple of this model's for the same finite film: 1.07 to 1.4 for rough Cu(111) and Cu(100), 1.4 to 1.6 for rough Rh(111), 1.6 to 2.4 for rough Mo(100), 0.8 to 0.9 for flat Cu(111), 1.2 to 1.3 for flat Rh(111), and 1.6 to 1.9 for flat Mo(100). On flat Cu(100) they gave a rise of 2 to 4%, where this model gives under 0.5%."], "members": [{"member": "Ru(0001)", "note": "It has one in each 101 Å². A whole layer of the conductor is 2.13 Å thick.", "r²SCAN": 0.842, "PBEsol": 0.847, "LAK": 0.836}, {"member": "Ru(10-10), ending in Ru that lies 0.78 Å above the next layer", "note": "It has one in each 92 Å². A whole layer of the conductor is 2.34 Å thick.", "r²SCAN": 0.848, "PBEsol": 0.853, "LAK": 0.842}, {"member": "Ru(11-20)", "note": "It has one in each 80 Å². A whole layer of the conductor is 1.35 Å thick.", "r²SCAN": 0.808, "PBEsol": 0.802, "LAK": 0.803}], "agreement": {"margin": 0.02, "all methods": {"on_each_member's_sign": {"agree": 3, "disagree": 0}, "on_each_pair's_order": {"agree": 2, "disagree": 0, "too_close_to_tell": 1}}, "PBEsol against r²SCAN": {"on_each_member's_sign": {"agree": 3, "disagree": 0}, "on_each_pair's_order": {"agree": 2, "disagree": 0, "too_close_to_tell": 1}, "mean_difference": 0.00133, "mean_absolute_difference_as_percent_of_the_mean_size": 0.6, "mean_absolute_difference_in_changes_between_members_as_percent_of_their_mean_size": 27.5}, "LAK against r²SCAN": {"on_each_member's_sign": {"agree": 3, "disagree": 0}, "on_each_pair's_order": {"agree": 2, "disagree": 0, "too_close_to_tell": 1}, "mean_difference": -0.00567, "mean_absolute_difference_as_percent_of_the_mean_size": 0.7, "mean_absolute_difference_in_changes_between_members_as_percent_of_their_mean_size": 2.5}}}, {"quantity": "one face's added resistivity times the film's thickness, in µΩ cm nm", "methods_and_checks": ["Plane-wave PAW DFT in the DFT code gave the probabilities with which the face reflects each Bloch state at the Fermi level of a half-infinite crystal into each other one. Boltzmann's equation then gave what that costs a current along the face, with the crystal's own band velocities and one mean free path for all states. Nothing is fitted. Structures were relaxed in r²SCAN (with rVV10 under a sheet), in cells about 1 nm wide, but for steps and ordered layers. A learned potential first relaxed any defects and roughness, and annealed or melted any cover that was laid at random, which may have ordered. All methods share those structures. Faces and their endings were chosen by their geometry, and not by their energies. drift_lost is 0 for a face that keeps every electron's velocity along it, and 1 for a diffuse one, and it passes 1 where electrons are turned back. One minus it is the specularity that gives a thick film the same resistivity under Fuchs' boundary condition on this crystal's own Fermi surface. That isn't the one that the free-electron formula would fit, nor the share that keeps its wavevector. The added resistivity times the thickness is for one such face on a film that is much thicker than the mean free path, and doesn't depend on that path. Both are means over the current's directions in the face, unless one is named. A point defect's cross-section is the rise in drift_lost over the flat bare face's, times the area for each defect. The atoms are frozen. Left out are roughness on scales beyond the cell, any conduction by surface states or by a covering layer itself, collisions while an electron lingers at the face, and a thin film's own quantised bands. This method missed its lab check. The main method differed from 14 measured rises in resistivity of thin single-crystal films, of 6 elemental metals, by a factor of 1.8 on average (all too low), with a guessed roughness or cover and the other face diffuse. In the one magnet it was over fourfold too low. It differed from 12 measured effects of covering or roughening a face by a factor of 2.0 on average, and on differences between one metal's covers did hardly better than predicting none. Nearly all of those measurements are from one laboratory. No compound has a firm check. Earlier calculations of scattering at faces missed too. For adsorbates in eight small cells, a cutoff of 570 eV, a thicker slab and a denser self-consistent mesh each moved drift_lost by at most 1.5%, four times the summed k-points by at most 3% (but one bare face's by 7%), and a deeper and finer relaxation by at most 6%. Cells 1.5 times as wide moved it by at most 3% for four rough faces and by +13% for an oxidised one, and raised four lone adsorbates' cross-sections by 0 to 23%. A smearing of 0.2 eV can itself change a face's reflections. Quantum wave packets, in tight-binding models fitted to DFT, were run on wide unrelaxed films 4 to 10 nm thick, with a lifetime of 15 fs. Their rise over the bulk's resistivity was the following multiple of this model's for the same finite film: 1.07 to 1.4 for rough Cu(111) and Cu(100), 1.4 to 1.6 for rough Rh(111), 1.6 to 2.4 for rough Mo(100), 0.8 to 0.9 for flat Cu(111), 1.2 to 1.3 for flat Rh(111), and 1.6 to 1.9 for flat Mo(100). On flat Cu(100) they gave a rise of 2 to 4%, where this model gives under 0.5%."], "members": [{"member": "Ru(0001)", "note": "It has one in each 101 Å². A whole layer of the conductor is 2.13 Å thick.", "r²SCAN": 6.03, "PBEsol": 6.09, "LAK": 6.0}, {"member": "Ru(10-10), ending in Ru that lies 0.78 Å above the next layer", "note": "It has one in each 92 Å². A whole layer of the conductor is 2.34 Å thick.", "r²SCAN": 5.74, "PBEsol": 5.79, "LAK": 5.69}, {"member": "Ru(11-20)", "note": "It has one in each 80 Å². A whole layer of the conductor is 1.35 Å thick.", "r²SCAN": 6.22, "PBEsol": 6.21, "LAK": 6.16}], "agreement": {"margin": 0.3, "all methods": {"on_each_member's_sign": {"agree": 3, "disagree": 0}, "on_each_pair's_order": {"agree": 1, "disagree": 0, "too_close_to_tell": 2}}, "PBEsol against r²SCAN": {"on_each_member's_sign": {"agree": 3, "disagree": 0}, "on_each_pair's_order": {"agree": 1, "disagree": 0, "too_close_to_tell": 2}, "mean_difference": 0.0333, "mean_absolute_difference_as_percent_of_the_mean_size": 0.7, "mean_absolute_difference_in_changes_between_members_as_percent_of_their_mean_size": 14.6}, "LAK against r²SCAN": {"on_each_member's_sign": {"agree": 3, "disagree": 0}, "on_each_pair's_order": {"agree": 1, "disagree": 0, "too_close_to_tell": 2}, "mean_difference": -0.0467, "mean_absolute_difference_as_percent_of_the_mean_size": 0.8, "mean_absolute_difference_in_changes_between_members_as_percent_of_their_mean_size": 6.2}}}]}